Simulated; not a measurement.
{"formula": "Rb3Pb2CuCl9", "space_group": "P-3m1", "property": "relaxed structure and formation energy", "method": {"name": "r²SCAN+rVV10", "program": "dft"}, "notes": ["A learned potential took the relaxation's first steps, and DFT finished it. No distortion of lower symmetry was looked for, except any that an order of spins or orbitals brings, so the crystal may be unstable against one.", "The values with spin–orbit coupling rest on a further run, with no atom moved and the spins started along c. All the others leave it out. In our tests on four compounds of Pb, formation energies lay 0.12 eV per atom below measured enthalpies on average without the coupling, and 0.03 below with it.", "The hull is built from a list of measured and predicted phases of these elements, in the same method. Most of those were relaxed by a learned potential and then loosely by DFT, which in a few left the potential's cell as it was.", "In our tests the cohesive energies of 22 transition metals missed by 0.4 eV per atom on average, and a compound carries its elements' errors in proportion.", "Without spin–orbit coupling, which lowers free atoms of Tl, Pb, Bi and Po, the cohesive energy is too high.", "The states at the Fermi level are averaged over about 0.1 eV.", "A label such as Rb1 counts that element's sites, in the structure's order.", "The formation energy is relative to bcc Rb, fcc Pb, fcc Cu and Cl₂ molecules.", "Our list of phases has no other structure of this formula, so none was compared.", "r²SCAN binds monovalent Cu in halides too weakly against divalent Cu and the metal, by 0.3 to 0.5 eV for each Cu atom in our tests against measurement. So it makes the real CuCl, CuBr and CuI unstable, and halides with less Cu too stable.", "Without a U, r²SCAN+rVV10 can turn an insulating oxide or halide with moments into a metal.", "r²SCAN+rVV10 can give a metal moments that are too large, or that the real one lacks, and can choose the wrong order."], "caution": "Some of these results are doubtful; see the notes after them.", "values": {"formation_energy_eV_per_atom": -1.627, "energy_above_hull_meV_per_atom": 69, "cohesive_energy_eV_per_atom": 3.27, "band_gap_eV": 0.0, "states_at_fermi_level_per_eV_per_atom": 0.13, "unenhanced_sommerfeld_coefficient_mJ_per_K2_per_mol_of_atoms": 0.3, "density_g_per_cm3": 3.91, "volume_Å3_per_atom": 29.83, "magnetic_order": "antiferromagnetic", "kind_of_order_is_decided_in_this_method": true, "net_moment_μB_per_formula_unit": 0.0, "formation_energy_with_spin_orbit_eV_per_atom": -1.589, "band_gap_with_spin_orbit_eV": 0.0, "states_at_fermi_level_with_spin_orbit_per_eV_per_atom": 0.13, "dimensions_of_bonding": 3, "is_polar": false, "nearest_neighbours_Å": {"Cu–Cl": 2.42, "Pb–Cl": 2.76, "Rb–Cl": 3.74}, "neighbours": {"Rb1": "12 Cl (6 at 3.75 and 6 at 3.76 Å) [RbCl₁₂ cuboctahedron]", "Rb2": "12 Cl (3 at 3.74 and 9 at 3.76 Å) [RbCl₁₂ cuboctahedron]", "Pb": "6 Cl (3 at 2.76 and 3 at 2.79 Å) [PbCl₆ octahedron, angles 85 to 95°]", "Cu": "6 Cl at 2.42 Å [CuCl₆ octahedron]", "Cl1": "2 Pb at 2.79 Å (180° apart) and 4 Rb (2 at 3.75 and 2 at 3.76 Å)", "Cl2": "1 Cu at 2.42 Å, 1 Pb at 2.76 Å (Cu–Cl–Pb 176°) and 4 Rb (1 at 3.74 and 3 at 3.76 Å)"}, "lowest_mixture_of_other_formulas": [{"formula": "RbPb2Cl5", "space_group": "P2_1/c", "share_of_atoms": 0.427, "formation_energy_eV_per_atom": -1.698, "structure_is_by_analogy": true}, {"formula": "RbCuCl3", "space_group": "I4/mcm", "share_of_atoms": 0.333, "formation_energy_eV_per_atom": -1.451, "structure_is_from": "the Materials Project"}, {"formula": "Rb3PbCl5", "space_group": "Pnma", "share_of_atoms": 0.24, "formation_energy_eV_per_atom": -2.031, "structure_is_from": "the Materials Project"}], "energy_above_that_mixture_meV_per_atom": 69}, "structure": {"cell": {"a": 7.501, "c": 9.182}, "sites": [["Rb", "1a", 0, 0, 0], ["Rb", "2d", "1/3", "2/3", 0.3352], ["Pb", "2d", "1/3", "2/3", 0.8092], ["Cu", "1b", 0, 0, 0.5], ["Cl", "3e", 0.5, 0, 0], ["Cl", "6i", 0.152, 0.848, 0.652]], "relaxed_in": "r²SCAN+rVV10", "before_relaxation": {"source": "a calculated one from the Alexandria database", "space_group": "P-3m1", "cell": {"a": 7.613, "c": 9.378}, "sites": [["Rb", "1a", 0, 0, 0], ["Rb", "2d", "1/3", "2/3", 0.3374], ["Pb", "2d", "1/3", "2/3", 0.8099], ["Cu", "1b", 0, 0, 0.5], ["Cl", "3e", 0.5, 0, 0], ["Cl", "6i", 0.1533, 0.8467, 0.6513]]}}, "notes_on_the_results": {"notes": ["Through its 6 Cl, Pb shares corners with 3 Pb (Pb–Cl–Pb 180°) and 3 Cu. Through its 6 Cl, Cu shares corners with 6 Pb. That count leaves out Rb.", "The Cu ions lie on a symmetry axis and, by a rough count from the net moment, may have their d level partly filled. Uniform strains that split it led to no clearly lower state, but no run started from a Jahn–Teller distortion that alternates from ion to ion. So r²SCAN+rVV10 could have missed a gap that needs such a distortion, or an order of the orbitals or charges.", "Its Fermi level lies about 0.3 eV below a gap of about 2.6 eV, with 2 holes between them for every 30 atoms."], "on_the_method": {"known_error": "On compounds with a large volume per atom in our tests, it missed measured formation enthalpies by 0.06 eV per atom and volumes by 1.7% on average. Its competing phases and elements may have used any of our builds. Put on one zero, their energies agreed within 0.13 meV per atom in nine of ten, but about one magnetic run in fifty ended in another state."}}, "run_times": {"relaxation_and_ground_state": ["The learned potential PET-MAD, first guess at the structure, which DFT may not use (15 atoms): 10 s on 4 vCPUs (AMD EPYC).", "r²SCAN+rVV10 single point, 2 runs (15 atoms): 11 s (100 k-points, light settings) and 16 s (18 k-points, spin-polarised) on 4 vCPUs (Intel Xeon).", "r²SCAN+rVV10 single point, 13 runs (spin-polarised, light settings): from 10 s (30 atoms, 36 k-points) to 2.1 min (60 atoms, 48 k-points) on 16 vCPUs (Intel Xeon), summing to 6.5 min.", "r²SCAN+rVV10 relaxation, 3 runs (spin-polarised): from 24 s (15 atoms, 288 k-points, 2 steps) to 60 s (30 atoms, 144 k-points, 5 steps) on 16 vCPUs (Intel Xeon), summing to 1.9 min.", "r²SCAN+rVV10 single point with band energies (30 atoms, 144 k-points, bands at 51 k-points, spin-polarised): 1.8 min on 16 vCPUs (Intel Xeon).", "r²SCAN+rVV10 single point with density of states (30 atoms, 36 k-points, 288-point k-mesh for the density of states, spin-polarised): 55 s on 16 vCPUs (Intel Xeon).", "r²SCAN+rVV10+SOC single point with density of states (30 atoms, 36 k-points, 288-point k-mesh for the density of states): 3.1 min on 16 vCPUs (Intel Xeon).", "Together these used 3.8 vCPU-hours."]}}